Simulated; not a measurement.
{"formula": "CaSn3", "space_group": "Pm-3m", "property": "surface energy and work function", "of": {"face": "(1 0 0)", "terminations": ["CaSn, with 2 Sn at 2.37 Å beneath it as cut", "2 Sn, with CaSn at 2.37 Å beneath it as cut"]}, "method": {"name": "r²SCAN on a slab", "program": "our DFT code", "known_error": "In our r²SCAN tests, work functions were 0.2 eV too low on average and up to 0.7 (37 faces of 16 crystals), and five elements' mean surface energies within 21% of measurement; compounds' are untested."}, "notes": ["The surface stress is rough: in our test on one face of a metal, it went from 0.8 to 1.9 N/m with the mesh and the thickness.", "The cut breaks 17.8 Ca–Sn (3.35 Å) and 17.8 Sn–Sn (3.35 Å) bonds per nm², for the two new faces together.", "The slab's two sides differ, so its energy and stress are their means, and any pair of numbers is in the order of the terminations.", "The slab is bare and stoichiometric. A learned potential (PET-OMat) chose its cut and starting positions, from which r²SCAN relaxed it, with its middle held. A reconstruction may have been missed, and no other thickness was tried.", "The values leave out spin–orbit coupling.", "The remaining notes are on the crystal's structure and ground state.", "r²SCAN puts grey tin, the reference for Sn, about 0.1 eV per atom too far below white tin, the metal (against the real difference in Mehl et al., arXiv:2010.07168). So a metal's formation energy can be about 0.1 eV too high for each Sn atom, as our fit to measured intermetallics also finds, with a wide scatter. That changes its energy above the hull only where elemental Sn is a competing phase."], "caution": "The crystal's structure or ground state is in some doubt; see the notes after the results.", "structure": {"cell": {"a": 4.739}, "sites": [["Ca", "1a", 0, 0, 0], ["Sn", "3c", 0, 0.5, 0.5]], "relaxed_in": "r²SCAN", "starting_structure": "a measured one from the Crystallography Open Database", "slab": {"atoms": 12, "thickness_A": 14.2, "surface_cell": {"a": 4.74, "b": 4.74, "gamma": 90.0}}}, "values": {"mean_surface_energy_J_per_m2": 0.54, "work_function_eV": [2.91, 4.39], "mean_tensile_surface_stress_averaged_over_directions_N_per_m": 1.0, "outer_atoms_move_out_from_slab_middle_A": [{"Ca": -0.04, "Sn": -0.2}, {"Sn": 0.15}]}, "ground_state": {"method": "r²SCAN", "program": "our DFT code", "energy_above_hull_meV_per_atom": 53, "magnetic_order": "none"}, "repeats": [{"of": "a slab", "report": ["VASP repeated this slab, with its atoms where our DFT code left them. Its figures, with our DFT code's in brackets, are: surface energy 0.54 J/m² (0.54 J/m²); surface stress 1.0 N/m (1.0 N/m); work function 2.91 and 4.38 eV (2.91 and 4.39 eV).", "Its runs were for 2 slabs together."]}], "notes_on_the_results": {"notes": ["Another cut of this face gives 0.6 J/m².", "The remaining notes are on the crystal's structure and ground state.", "Learned potentials relaxed some other structures of this formula and put them higher, and DFT didn't calculate them, so one may still be lower."]}, "run_times": {"this_property": ["The learned potential PET-OMat, first guess at the structure, which DFT may not use (4 atoms): 8 s on 4 vCPUs (AMD EPYC).", "The learned potential PET-OMat, screening and relaxations of candidate slabs, 3 runs (at most 112 atoms): from 26 s (1 face) to 73 s (9 faces) on 16 vCPUs, summing to 2.2 min.", "Our DFT code, r²SCAN relaxation in a fixed cell, 5 runs (cell with vacuum): from 14 s (12 atoms, 64 k-points, 5 steps) to 70 s (24 atoms, 32 k-points, 8 steps) on 16 vCPUs (AMD EPYC), summing to 3.4 min.", "Our DFT code, r²SCAN single point, 4 runs (cell with vacuum): from 15 s (24 atoms, 81 k-points) to 54 s (40 atoms, 54 k-points) on 16 vCPUs (AMD EPYC), summing to 2.7 min.", "Our DFT code, r²SCAN single point, 6 runs: from 21 s (4 atoms, 2,016 k-points) to 74 s (8 atoms, 1,080 k-points) on 4 vCPUs (AMD EPYC), summing to 4.6 min.", "Together these used 2.5 vCPU-hours.", "These runs were for 5 cuts of its faces together."]}}